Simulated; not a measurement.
{"material": "Ni(111) on TaN(10−11) (ε-TaN structure)", "family": "metal films on conducting carbides and nitrides", "design": {"metal": "Ni(111)", "substrate": "epsilon-TaN(10-11)"}, "interface": "Ni(111) on TaN(10−11) (ε-TaN structure)", "metal_structure": "fcc", "model": "A clean film on a clean face, at 0 K. It is strained to a common cell with at least six of its atoms to a layer, and never to a smaller one or a multiple of that, even where the two lattices match, so it usually meets the face at many different sites. The work of adhesion is the work to part them, or twice the metal's surface energy if that is less. The contact angle follows from it by the Young–Dupré equation.", "method": "r²SCAN+rVV10 with PAW at 450 eV, in the DFT code. The learned potential PET-MAD searched for the face's reconstruction and the film's placing, and DFT relaxed the lowest that it found, with the ceramic's lower half held and the film's outer layers rigid. There is no dipole correction. Each material's crystal and surface energy, and an insulator's band edges, were calculated once beforehand, and aren't among this design's timed runs.", "check_against_measurements": {"summary": "The work of adhesion was compared with published wetting, mostly read at second hand (Samsonov 1980, Xiao 1996, Nicholas 1998, Frage 2002, and others). Nearly all is of liquid drops, whose works were divided by 0.78, the median ratio of the liquids' measured tensions to the calculated surface energies. Only six pairs on these crystals were scored, too few for a verdict. Changes between Ag, Cu, Co and Ni on TiN were 0.89 J/m² off, against 1.68 for predicting none. The one change of substrate was 2.7 J/m² off, against a single doubtful angle for Co on ZrN, so the least change is supported only for a change of metal. On TiN and TiC, Ag, Cu, Co and Sn came out 0.5 to 1.2 J/m² too high. Pairs that reacted in the laboratory or were disputed were left out, though some are allowed here, such as Co on TiC. The angle was not scored, and the height is unchecked. Those six are all on the rock salt structure. Two that were found later, Cu on Mo₂C and Ag on Ti₂SnC, were missed by 0.1 and 0.2 J/m². The second was calculated to wet fully, so its value is just twice silver's surface energy. The other structures are unchecked, as are films of Sb, Bi and compounds.", "properties": {"work of adhesion": {"bar": "missed, with an error in a change of 1.30 J/m² where at most 0.45 was allowed, on 4 independent changes where 8 were needed", "least_change_taken_as_resolved": "1.5 J/m²"}}}, "warnings": ["The pair was screened for reactions by a potential with no spin, which can miss this metal's."], "work_of_adhesion_J_per_m2": 3.62, "work_to_part_J_per_m2": 3.62, "work_to_part_before_sides_relax_J_per_m2": 4.22, "work_to_part_by_PET_MAD_J_per_m2": 3.28, "contact_angle_degrees": 62, "metal_surface_energy_J_per_m2": 2.47, "ceramic_surface_energy_mean_of_both_faces_J_per_m2": 2.94, "first_layer_above_highest_ceramic_atom_angstrom": 1.49, "first_layer_to_nearest_ceramic_atom": {"Ni–N": {"least_angstrom": 1.85, "mean_angstrom": 2.49}, "Ni–Ta": {"least_angstrom": 2.34, "mean_angstrom": 2.64}}, "in_the_top_angstrom_of_a_cell_of_the_bare_face": "2 N and 2 Ta", "area_angstrom2": 83.3, "film_principal_strains": [0.0585, -0.0548], "angle_as_laid_between_film_shortest_in_plane_bond_and_face_shortest_repeat_degrees": 0.0, "k_mesh": [5, 2, 1], "crystals": ["TaN is indexed in P-62m, with a = 5.189 Å, c = 2.904 Å, as DFT relaxed it. It started from the Crystallography Open Database's entry 2106407, which PET-MAD relaxed first."], "structure_relaxed_by_PET_MAD": {"cell_angstrom": [[-2.264, 4.669, 0.0], [-15.575, -4.669, 0.0], [0.0, 0.0, 27.615]], "elements": ["N", "N", "N", "Ta", "Ta", "Ta", "Ta", "Ta", "Ta", "N", "N", "N", "Ta", "Ta", "Ta", "N", "N", "N", "N", "N", "N", "Ta", "Ta", "Ta", "Ta", "Ta", "Ta", "N", "N", "N", "Ta", "Ta", "Ta", "N", "N", "N", "N", "N", "N", "Ta", "Ta", "Ta", "Ta", "Ta", "Ta", "N", "N", "N", "Ta", "Ta", "Ta", "N", "N", "N", "N", "N", "N", "Ta", "Ta", "Ta", "Ta", "Ta", "Ta", "N", "N", "N", "Ta", "Ta", "Ta", "N", "N", "N", "Ni", "Ni", "Ni", "Ni", "Ni", "Ni", "Ni", "Ni", "Ni", "Ni", "Ni", "Ni", "Ni", "Ni", "Ni", "Ni", "Ni", "Ni", "Ni", "Ni", "Ni", "Ni", "Ni", "Ni", "Ni", "Ni", "Ni", "Ni", "Ni", "Ni", "Ni", "Ni", "Ni", "Ni", "Ni", "Ni", "Ni", "Ni", "Ni", "Ni", "Ni", "Ni", "Ni", "Ni", "Ni", "Ni", "Ni", "Ni", "Ni", "Ni", "Ni", "Ni", "Ni", "Ni", "Ni", "Ni", "Ni", "Ni", "Ni", "Ni", "Ni", "Ni", "Ni", "Ni"], "positions_angstrom": [[-6.091, 1.719, 5.5], [-12.038, 1.719, 5.5], [-15.72, -2.95, 5.5], [-2.03, 1.857, 6.058], [-7.976, 1.857, 6.058], [-11.659, -2.812, 6.058], [-5.187, 3.248, 6.386], [-8.869, -1.421, 6.386], [-14.816, -1.421, 6.386], [-3.667, 0.445, 6.328], [-9.614, 0.445, 6.328], [-15.56, 0.445, 6.328], [-5.731, 0.069, 6.712], [-11.678, 0.069, 6.712], [-15.36, -4.6, 6.712], [-3.363, 3.021, 7.314], [-7.045, -1.648, 7.314], [-12.992, -1.648, 7.314], [-1.449, 1.048, 7.854], [-7.396, 1.048, 7.854], [-13.342, 1.048, 7.854], [-3.547, 1.164, 8.384], [-9.494, 1.164, 8.384], [-13.176, -3.505, 8.384], [-6.516, 2.621, 8.793], [-10.199, -2.048, 8.793], [-16.145, -2.048, 8.793], [-5.149, -0.227, 8.791], [-11.096, -0.227, 8.791], [-17.042, -0.227, 8.791], [-3.542, 4.046, 9.193], [-7.224, -0.623, 9.193], [-13.171, -0.623, 9.193], [-4.741, 2.336, 9.752], [-8.424, -2.334, 9.752], [-14.37, -2.334, 9.752], [-2.868, 0.376, 10.294], [-8.814, 0.378, 10.292], [-14.761, 0.38, 10.295], [-4.957, 0.479, 10.85], [-10.901, 0.479, 10.856], [-14.597, -4.186, 10.855], [-1.994, 1.919, 11.271], [-7.922, 1.912, 11.256], [-11.616, -2.749, 11.269], [-2.87, 3.736, 11.26], [-6.542, -0.946, 11.229], [-12.49, -0.932, 11.261], [-4.962, 3.365, 11.649], [-8.649, -1.31, 11.631], [-14.597, -1.295, 11.645], [-6.156, 1.645, 12.2], [-12.105, 1.643, 12.197], [-15.796, -3.01, 12.204], [-4.282, -0.278, 12.76], [-10.211, -0.262, 12.8], [-16.184, -0.261, 12.745], [-2.746, 4.448, 13.329], [-6.43, -0.272, 13.284], [-12.339, -0.234, 13.316], [-3.389, 1.28, 13.794], [-9.299, 1.286, 13.844], [-13.047, -3.378, 13.804], [-4.305, 3.064, 13.678], [-7.976, -1.632, 13.6], [-13.953, -1.582, 13.654], [-6.378, 2.722, 14.079], [-10.049, -1.984, 14.088], [-16.042, -1.948, 14.067], [-1.548, 1.04, 14.605], [-7.384, 0.99, 14.55], [-13.458, 0.995, 14.53], [-6.794, 7.362, 15.979], [-5.716, 4.944, 16.124], [-6.936, 2.956, 16.364], [-8.025, 5.257, 15.829], [-9.269, 3.209, 16.074], [-12.824, 5.839, 16.029], [-10.421, 5.568, 16.22], [-11.623, 3.527, 16.235], [-12.928, 1.408, 16.256], [-13.951, 3.752, 15.99], [-15.263, 1.81, 16.285], [-16.474, -0.204, 15.964], [-16.316, 3.988, 15.453], [-17.555, 2.106, 16.306], [-3.274, 4.734, 16.116], [-4.404, 7.023, 16.081], [-5.456, 7.974, 18.066], [-4.326, 5.643, 18.128], [-5.547, 3.588, 18.157], [-6.707, 5.961, 18.059], [-7.977, 3.952, 18.148], [-9.178, 1.86, 18.121], [-9.054, 6.178, 18.171], [-10.316, 4.154, 18.168], [-11.549, 2.096, 18.148], [-12.685, 4.489, 18.122], [-13.918, 2.44, 18.167], [-15.108, 0.32, 18.073], [-15.028, 4.694, 18.13], [-16.299, 2.739, 18.187], [-17.498, 0.634, 18.151], [-18.687, 3.033, 18.142], [-1.871, 3.938, 20.114], [-3.003, 6.272, 20.114], [-4.242, 4.229, 20.114], [-5.374, 6.564, 20.114], [-6.613, 4.521, 20.114], [-7.853, 2.478, 20.114], [-7.745, 6.856, 20.114], [-8.985, 4.813, 20.114], [-10.224, 2.77, 20.114], [-11.356, 5.105, 20.114], [-12.596, 3.062, 20.114], [-13.835, 1.02, 20.114], [-13.728, 5.397, 20.114], [-14.967, 3.354, 20.114], [-16.206, 1.311, 20.114], [-17.339, 3.646, 20.114], [-6.542, 7.44, 22.115], [-5.41, 5.105, 22.115], [-6.649, 3.062, 22.115], [-7.781, 5.397, 22.115], [-9.021, 3.354, 22.115], [-12.524, 5.98, 22.115], [-10.153, 5.689, 22.115], [-11.392, 3.646, 22.115], [-12.632, 1.603, 22.115], [-13.764, 3.938, 22.115], [-15.003, 1.895, 22.115], [-16.242, -0.148, 22.115], [-16.135, 4.23, 22.115], [-17.374, 2.187, 22.115], [-3.038, 4.813, 22.115], [-4.17, 7.148, 22.115]]}, "structure_relaxed_by_DFT": {"cell_angstrom": [[-2.264, 4.669, 0.0], [-15.575, -4.669, 0.0], [0.0, 0.0, 27.615]], "elements": ["N", "N", "N", "Ta", "Ta", "Ta", "Ta", "Ta", "Ta", "N", "N", "N", "Ta", "Ta", "Ta", "N", "N", "N", "N", "N", "N", "Ta", "Ta", "Ta", "Ta", "Ta", "Ta", "N", "N", "N", "Ta", "Ta", "Ta", "N", "N", "N", "N", "N", "N", "Ta", "Ta", "Ta", "Ta", "Ta", "Ta", "N", "N", "N", "Ta", "Ta", "Ta", "N", "N", "N", "N", "N", "N", "Ta", "Ta", "Ta", "Ta", "Ta", "Ta", "N", "N", "N", "Ta", "Ta", "Ta", "N", "N", "N", "Ni", "Ni", "Ni", "Ni", "Ni", "Ni", "Ni", "Ni", "Ni", "Ni", "Ni", "Ni", "Ni", "Ni", "Ni", "Ni", "Ni", "Ni", "Ni", "Ni", "Ni", "Ni", "Ni", "Ni", "Ni", "Ni", "Ni", "Ni", "Ni", "Ni", "Ni", "Ni", "Ni", "Ni", "Ni", "Ni", "Ni", "Ni", "Ni", "Ni", "Ni", "Ni", "Ni", "Ni", "Ni", "Ni", "Ni", "Ni", "Ni", "Ni", "Ni", "Ni", "Ni", "Ni", "Ni", "Ni", "Ni", "Ni", "Ni", "Ni", "Ni", "Ni", "Ni", "Ni"], "positions_angstrom": [[-6.091, 1.719, 5.5], [-12.038, 1.719, 5.5], [-15.72, -2.95, 5.5], [-2.03, 1.857, 6.058], [-7.976, 1.857, 6.058], [-11.659, -2.812, 6.058], [-5.187, 3.248, 6.386], [-8.869, -1.421, 6.386], [-14.816, -1.421, 6.386], [-3.667, 0.445, 6.328], [-9.614, 0.445, 6.328], [-15.56, 0.445, 6.328], [-5.731, 0.069, 6.712], [-11.678, 0.069, 6.712], [-15.36, -4.6, 6.712], [-3.363, 3.021, 7.314], [-7.045, -1.648, 7.314], [-12.992, -1.648, 7.314], [-1.449, 1.048, 7.854], [-7.396, 1.048, 7.854], [-13.342, 1.048, 7.854], [-3.547, 1.164, 8.384], [-9.494, 1.164, 8.384], [-13.176, -3.505, 8.384], [-6.516, 2.621, 8.793], [-10.199, -2.048, 8.793], [-16.145, -2.048, 8.793], [-5.149, -0.227, 8.791], [-11.096, -0.227, 8.791], [-17.042, -0.227, 8.791], [-3.542, 4.046, 9.193], [-7.224, -0.623, 9.193], [-13.171, -0.623, 9.193], [-4.741, 2.336, 9.752], [-8.424, -2.334, 9.752], [-14.37, -2.334, 9.752], [-2.872, 0.364, 10.281], [-8.818, 0.364, 10.277], [-14.768, 0.371, 10.278], [-4.958, 0.475, 10.83], [-10.904, 0.475, 10.838], [-14.601, -4.19, 10.839], [-1.996, 1.92, 11.245], [-7.927, 1.911, 11.229], [-11.617, -2.749, 11.244], [-2.884, 3.747, 11.244], [-6.559, -0.935, 11.201], [-12.507, -0.921, 11.234], [-4.963, 3.36, 11.646], [-8.652, -1.313, 11.626], [-14.607, -1.291, 11.631], [-6.148, 1.633, 12.175], [-12.095, 1.633, 12.175], [-15.791, -3.026, 12.181], [-4.289, -0.298, 12.722], [-10.219, -0.293, 12.752], [-16.192, -0.28, 12.716], [-2.745, 4.448, 13.323], [-6.436, -0.27, 13.255], [-12.335, -0.236, 13.298], [-3.403, 1.263, 13.746], [-9.311, 1.275, 13.757], [-13.033, -3.384, 13.734], [-4.306, 3.058, 13.67], [-7.971, -1.62, 13.59], [-13.942, -1.584, 13.622], [-6.395, 2.702, 14.052], [-10.048, -1.997, 14.066], [-16.026, -1.962, 14.039], [-1.571, 1.053, 14.568], [-7.428, 0.992, 14.479], [-13.46, 0.995, 14.491], [-6.776, 7.385, 15.924], [-5.672, 4.959, 16.12], [-6.937, 2.98, 16.315], [-7.975, 5.265, 15.763], [-9.263, 3.228, 16.038], [-12.823, 5.846, 16.005], [-10.408, 5.563, 16.183], [-11.616, 3.523, 16.224], [-12.933, 1.409, 16.249], [-13.932, 3.758, 15.991], [-15.263, 1.821, 16.235], [-16.47, -0.192, 15.936], [-16.322, 3.972, 15.463], [-17.555, 2.088, 16.285], [-3.252, 4.734, 16.104], [-4.404, 7.043, 16.049], [-5.444, 7.972, 18.052], [-4.314, 5.641, 18.1], [-5.549, 3.578, 18.129], [-6.699, 5.966, 18.038], [-7.97, 3.959, 18.125], [-9.176, 1.875, 18.085], [-9.047, 6.186, 18.134], [-10.301, 4.164, 18.15], [-11.545, 2.106, 18.126], [-12.672, 4.49, 18.102], [-13.921, 2.445, 18.149], [-15.1, 0.337, 18.035], [-15.018, 4.703, 18.128], [-16.293, 2.746, 18.156], [-17.489, 0.634, 18.142], [-18.668, 3.039, 18.117], [-1.892, 3.928, 20.098], [-3.024, 6.263, 20.098], [-4.263, 4.22, 20.098], [-5.395, 6.555, 20.098], [-6.635, 4.512, 20.098], [-7.874, 2.469, 20.098], [-7.767, 6.847, 20.098], [-9.006, 4.804, 20.098], [-10.246, 2.761, 20.098], [-11.378, 5.096, 20.098], [-12.617, 3.053, 20.098], [-13.856, 1.01, 20.098], [-13.749, 5.388, 20.098], [-14.988, 3.345, 20.098], [-16.228, 1.302, 20.098], [-17.36, 3.637, 20.098], [-6.563, 7.43, 22.099], [-5.431, 5.096, 22.099], [-6.67, 3.053, 22.099], [-7.802, 5.388, 22.099], [-9.042, 3.345, 22.099], [-12.545, 5.971, 22.099], [-10.174, 5.68, 22.099], [-11.413, 3.637, 22.099], [-12.653, 1.594, 22.099], [-13.785, 3.929, 22.099], [-15.024, 1.886, 22.099], [-16.264, -0.157, 22.099], [-16.156, 4.22, 22.099], [-17.396, 2.178, 22.099], [-3.06, 4.804, 22.099], [-4.192, 7.138, 22.099]]}, "run_times": ["search of a film's placings with PET-MAD (136 atoms): 126 s on 16 vCPUs (AMD EPYC).", "r²SCAN+rVV10 relaxation of a slab (136 atoms): 464 s on 60 vCPUs (AMD EPYC).", "r²SCAN+rVV10 relaxation of a slab, 4 runs (64 to 72 atoms): 41 to 1,245 s each on 16 vCPUs (AMD EPYC, Intel Xeon)."]}